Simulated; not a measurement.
{"formula": "BaSrCdSbP", "space_group": "Cmc2_1", "property": "refractive index and optical absorption", "method": {"name": "r²SCAN+rVV10 by independent particles, moved to HSE06's gap, without excitons, local fields, phonons or spin–orbit coupling", "program": "dft", "known_error": "In our tests on 54 crystals with direct gaps over 1.2 eV, it missed the refractive index measured below the gap by 3% on average, while Abbe numbers were about a quarter too high, and absorption near the edge was often only half the measured."}, "notes": ["If p, d or f levels of Sb form a band edge, spin–orbit coupling mixes them, which can brighten a weak or forbidden transition, though not one that parity forbids.", "The onsets share the error of HSE06's gap. In our tests on 150 semiconductors to which it gave 1 to 4 eV, HSE06 missed the measured gap by 0.3 eV on average, and was up to about 1 eV too narrow in ionic ones.", "The remaining notes are on the crystal's structure and ground state.", "Without spin–orbit coupling, a narrow gap in r²SCAN+rVV10 of a compound of Sb, Te, Hg or Tl can be too wide as well as too narrow."], "caution": "Some of these results are doubtful; see the notes after them.", "values": {"refractive_index_at_long_wavelengths": 3.07, "electronic_permittivity": 9.42, "refractive_index_at_589_nm": 3.62, "refractive_index_at_589_nm_by_polarisation": {"along a": 3.55, "along b": 3.55, "along c": 3.75}, "birefringence_at_long_wavelengths": 0.068, "birefringence_at_589_nm": 0.201, "abbe_number": null, "onset_of_direct_absorption_at_1_per_μm_eV": 1.35, "onset_above_band_gap_eV": 0.33, "onset_of_direct_absorption_at_10_per_μm_eV": 2.26, "direct_absorption_at_589_nm_per_μm": 8.2, "efficiency_of_an_ideal_solar_cell_0.5_μm_thick_by_direct_absorption_percent": 23.4}, "structure": {"cell": {"a": 4.592, "b": 17.256, "c": 7.998}, "sites": [["Ba", "4a", 0, 0.2209, 0], ["Sr", "4a", 0, 0.034, 0.3765], ["Cd", "4a", 0, 0.4073, 0.2124], ["Sb", "4a", 0, 0.4291, 0.5847], ["P", "4a", 0, 0.1621, 0.6253]], "relaxed_in": "r²SCAN+rVV10", "starting_structure": "a calculated one from the Open Quantum Materials Database"}, "ground_state": {"method": "r²SCAN+rVV10", "program": "dft", "energy_above_hull_meV_per_atom": 6, "magnetic_order": "none"}, "notes_on_the_results": {"notes": ["Every transition is moved up by 0.28 eV, which makes the least direct gap 1.02 eV, as in HSE06. That is also its band gap.", "The transition across r²SCAN+rVV10's least direct gap, at Γ, is weak: its Kane energy 2|p|²/m is 0.22 eV, as a mean over polarisations (0.66 along a, 0.00 along b and 0.00 along c). The first transition at that point whose mean Kane energy is 1 eV or more lies 0.32 eV higher.", "Direct absorption that is under 1 per μm, but can still matter in a thick piece, begins at the least direct gap of 1.02 eV.", "The polarisations' onsets lie close together: their spread, from where one reaches 1 per μm to where all do, is 0.05 eV.", "Up to 8 eV, the mean ε₂, smoothed by 0.1 eV, has a peak of 15 at 3.6 eV.", "Light of 589 nm lies above the direct gap, so the index there is the real part of a complex one, which we haven't tested and which can change fast with the wavelength. The mean index rises by 0.5284 from 656 to 486 nm, for an Abbe number of 5.0, which doesn't count, since the crystal absorbs at or near those wavelengths.", "Sunlight (AM1.5G) offers 47.1 mA/cm² above the band gap of 1.02 eV, of which a film 500 nm thick on a mirror, with no reflection at its front, absorbs 35.2. With only the radiative loss of a perfect absorber with that gap, a film's efficiency would be 23.4%.", "Spin–orbit coupling, which is left out, narrows the least direct gap by 0.06 eV, and may move the onsets by as much."]}, "run_times": {"this_property": ["HSE06 single point with band energies (10 atoms, 48 k-points, bands at 1 k-point): 30 s on 16 vCPUs (Intel Xeon).", "r²SCAN+rVV10 single point with independent-particle optics (10 atoms, 144 k-points, 136 bands, k·p interpolation between the k-points): 2.4 min on 4 vCPUs (Intel Xeon).", "r²SCAN+rVV10 single point with independent-particle optics (10 atoms, 144 k-points, 1 k-point for the optics, 37 empty bands): 81 s on 4 vCPUs (Intel Xeon).", "Together these used 23 vCPU-minutes."]}}